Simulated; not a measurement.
{"formula": "Ta2NiTe6", "space_group": "C2/m", "property": "one free layer's structure and bands, and the energy to peel it off the crystal", "method": {"name": "r²SCAN+rVV10", "program": "dft", "known_error": "In our tests its exfoliation energies lay within the wide scatter of measurements for three crystals and 35% under the one measurement for a fourth, and of gapless layers only graphene has been compared, whose work function it put 0.3 eV too low."}, "notes": ["The layer's values leave out spin–orbit coupling.", "The shortest contact between the crystal's layers is Te–Te.", "The layer was relaxed with about 14 Å of vacuum between its images, keeping its symmetry, and wasn't tested for distortions or unstable vibrations.", "The space group and the ground state are the bulk crystal's, as are the sizes of the errors in the later notes, though their warnings about the method hold for the layer too."], "caution": "Some of these results are doubtful; see the notes after them.", "structure": {"free_layer": {"layer_group_in_its_standard_setting": "p-1", "cell": {"a": 3.627, "b": 9.799, "gamma": 93.67}, "columns": ["element", "x", "y", "height_Å"], "atoms": [["Ni", 0.0, 0.0, 0.0], ["Ta", 0.2781, 0.7128, -0.46], ["Ta", 0.7219, 0.2872, 0.46], ["Te", 0.8082, 0.8623, -2.029], ["Te", 0.1971, 0.1967, -1.499], ["Te", 0.7501, 0.5143, -1.473], ["Te", 0.2499, 0.4857, 1.473], ["Te", 0.8029, 0.8033, 1.499], ["Te", 0.1918, 0.1377, 2.029]], "relaxed_in": "r²SCAN+rVV10"}, "bulk_crystal": {"cell": {"a": 13.708, "b": 3.609, "c": 11.201, "beta": 118.3}, "sites": [["Ni", "2a", 0, 0, 0], ["Ta", "4i", 0.3275, 0, 0.7164], ["Te", "4i", -0.0017, 0, 0.2237], ["Te", "4i", 0.2068, 0, 0.1168], ["Te", "4i", 0.3386, 0, 0.4609]], "relaxed_in": "r²SCAN+rVV10", "starting_structure": "a guess, made by putting other elements into a structure that a learned potential had relaxed, and scaling its cell"}}, "values": {"exfoliation_energy_meV_per_Å2": null, "layer_band_gap_eV": null, "layer_spacing_in_the_crystal_Å": 6.77, "shortest_contact_between_layers_Å": 3.8}, "ground_state": {"method": "r²SCAN+rVV10", "program": "dft", "energy_above_hull_meV_per_atom": 57, "magnetic_order": "none"}, "notes_on_the_results": {"notes": ["The state of the free layer is in doubt, since its cell was still changing at our limit on its steps. So the relaxed layer's figures are unreliable, and none is given as a value. Its structure is given as its runs left it.", "The layer's bands overlap only slightly, and the method makes gaps too narrow, so the real layer may have one."]}, "run_times": {"this_property": ["r²SCAN+rVV10 single point, 15 runs (9 atoms): from 13 s (90 k-points, cell with vacuum) to 48 s (900 k-points) on 16 vCPUs (AMD EPYC), summing to 7.6 min.", "r²SCAN+rVV10 relaxation in a fixed cell, 12 runs (9 atoms, 90 k-points, cell with vacuum): from 16 s (4 steps) to 74 s (5 steps) on 16 vCPUs (AMD EPYC), summing to 5.3 min.", "r²SCAN+rVV10 single point with band energies, 2 runs (9 atoms, 90 k-points, cell with vacuum): 20 s (bands at 42 k-points) and 28 s (bands at 202 k-points) on 16 vCPUs (AMD EPYC).", "Together these used 3.6 vCPU-hours."]}}